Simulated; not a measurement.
{"material": "amorphous Y₀.₇La₀.₃O₁.₀₉N₀.₂₇ on Si", "family": "amorphous insulators on silicon, germanium and other cubic channels", "design": {"channel": "Si", "host": "Y", "guest": "La", "share": 0.3, "nitrogen": 0.2}, "what": "one cell of amorphous Y₀.₇La₀.₃O₁.₀₉N₀.₂₇", "formula": "La12Y29N11O45", "method": "Quenched from the melt with the learned potential PET-MAD, which also gave the vibrations, and relaxed with its cell in r²SCAN (our DFT code). The gap with vibrations is from one snapshot, so its difference from the gap at rest is noisy. A gap is at Γ. It passes over one filled level for every 20 anions, and up to as many empty ones that are spread over fewer than ten atoms. The optical permittivity is from r²SCAN in VASP.", "check_against_measurements": {"summary": "This method failed its check, against internal photoemission from one group on 12 channels and photoemission from seven groups on silicon. Between channels, a change in the insulator's conduction edge over the channel's valence edge was 0.68 eV off (root mean square), where 0.5 was allowed and predicting no change gives 0.70. A change of insulator was 0.69 eV off for electrons, against 0.64, and 0.87 for holes, against 0.92. Without silica, both were about twice as far off as predicting no change. Against internal photoemission, the conduction edges of insulators other than silica lay 0.5 eV too low on silicon, on average, and 0.5 eV too high on germanium. Barriers for holes were 0.7 eV too high on average, and Al₂O₃'s and HfO₂'s on silicon 0.9 to 2.3 eV too high. Nine of the alloy channels weren't compared, SiGe among them. The channel's gap, which the barrier for electrons subtracts, is unchecked, as are the density, the permittivity and the bonds.", "properties": {}}, "caveats": ["By our own rule, a cell is partly crystallised if its cations' strongest Bragg peak is over half a perfect crystal's. Glassy ones have 0.15 to 0.4 of it, and some lie between.", "The hybrid's gaps of these glasses can miss those of real films by about 2 eV either way. Silica's is 9.9 eV against a measured 8.9 (Afanas'ev and Stesmans, 2000)."], "quench_ps": 13.8, "partly_crystallised": false, "density_g_cm3": 5.298, "optical_permittivity_zz": 4.439, "gap_ev": {"r2scan": 2.639, "hse06": 3.363, "dielectric_dependent_pbe0": 3.903, "dielectric_dependent_pbe0_with_vibrations": 3.493}, "cations": {"La": {"anions_around": 5.75, "median_bond_angstrom": 2.436}, "Y": {"anions_around": 5.828, "median_bond_angstrom": 2.312}}, "largest_force_left_ev_angstrom": 0.043, "structure_from_learned_potential": {"lattice_angstrom": [[11.738, 0.0, 0.0], [0.0, 11.738, 0.0], [0.0, 0.0, 11.738]], "sites_fractional": [["O", 0.3166, 0.0744, 0.164], ["O", 0.4457, 0.2951, 0.9814], ["O", 0.0618, 0.7198, 0.8125], ["N", 0.3852, 0.3691, 0.5882], ["La", 0.2829, 0.1965, 0.5516], ["Y", 0.4113, 0.7788, 0.4438], ["O", 0.5478, 0.9121, 0.7114], ["La", 0.3535, 0.9764, 0.7164], ["Y", 0.7908, 0.4567, 0.5516], ["O", 0.9218, 0.563, 0.9542], ["O", 0.0173, 0.9423, 0.2107], ["La", 0.0965, 0.4279, 0.0309], ["N", 0.672, 0.7108, 0.8812], ["O", 0.1335, 0.3152, 0.4856], ["O", 0.4231, 0.6805, 0.0848], ["La", 0.5716, 0.4497, 0.2806], ["Y", 0.1159, 0.8741, 0.908], ["O", 0.3294, 0.6343, 0.5634], ["Y", 0.0541, 0.3825, 0.3124], ["Y", 0.7973, 0.2341, 0.3141], ["N", 0.9659, 0.1336, 0.6946], ["O", 0.2029, 0.8041, 0.0506], ["Y", 0.6742, 0.5136, 0.8193], ["N", 0.5124, 0.902, 0.3183], ["Y", 0.899, 0.0037, 0.0612], ["Y", 0.2296, 0.4787, 0.5213], ["Y", 0.6372, 0.0129, 0.5627], ["O", 0.5281, 0.1659, 0.2162], ["La", 0.8134, 0.2324, 0.7894], ["O", 0.0547, 0.7934, 0.5591], ["O", 0.2352, 0.062, 0.3881], ["Y", 0.9761, 0.9516, 0.6508], ["Y", 0.2879, 0.6513, 0.9552], ["La", 0.3786, 0.378, 0.8073], ["Y", 0.3655, 0.2604, 0.1392], ["Y", 0.8065, 0.4845, 0.0958], ["Y", 0.6107, 0.7307, 0.0589], ["N", 0.4912, 0.6242, 0.3624], ["Y", 0.8723, 0.7228, 0.8693], ["N", 0.5566, 0.913, 0.0271], ["O", 0.9181, 0.3635, 0.6499], ["Y", 0.1483, 0.894, 0.4212], ["Y", 0.6331, 0.9858, 0.1859], ["La", 0.1254, 0.1043, 0.2135], ["Y", 0.6694, 0.9616, 0.856], ["O", 0.7284, 0.3902, 0.9432], ["O", 0.2215, 0.4871, 0.8745], ["O", 0.2906, 0.1757, 0.7494], ["O", 0.0988, 0.5666, 0.6118], ["O", 0.8934, 0.3834, 0.4162], ["O", 0.9846, 0.2065, 0.3151], ["N", 0.7663, 0.0923, 0.955], ["O", 0.9462, 0.8321, 0.9999], ["O", 0.8033, 0.6357, 0.4697], ["O", 0.6624, 0.1165, 0.7164], ["Y", 0.997, 0.6419, 0.4642], ["La", 0.0063, 0.4927, 0.7712], ["O", 0.2704, 0.7828, 0.3106], ["O", 0.6875, 0.6018, 0.1859], ["Y", 0.8779, 0.9301, 0.3416], ["O", 0.8016, 0.0656, 0.2251], ["N", 0.319, 0.792, 0.8181], ["O", 0.5695, 0.7135, 0.5867], ["O", 0.7471, 0.8743, 0.4762], ["Y", 0.5012, 0.7324, 0.7726], ["Y", 0.9672, 0.2205, 0.5248], ["O", 0.9919, 0.0102, 0.472], ["O", 0.8232, 0.5916, 0.708], ["O", 0.9739, 0.487, 0.1791], ["O", 0.6205, 0.4174, 0.4719], ["O", 0.7343, 0.1754, 0.4854], ["O", 0.8245, 0.8714, 0.7404], ["O", 0.9965, 0.7713, 0.3401], ["N", 0.4916, 0.5399, 0.7712], ["O", 0.1402, 0.9644, 0.7483], ["O", 0.2834, 0.8741, 0.5585], ["La", 0.1062, 0.161, 0.8312], ["Y", 0.1966, 0.7314, 0.6696], ["O", 0.0069, 0.3237, 0.8843], ["Y", 0.4939, 0.537, 0.5658], ["N", 0.7199, 0.3425, 0.1849], ["Y", 0.6673, 0.725, 0.3428], ["O", 0.149, 0.5454, 0.3662], ["Y", 0.5796, 0.2646, 0.5765], ["La", 0.6405, 0.2376, 0.0365], ["Y", 0.4236, 0.066, 0.3446], ["La", 0.3692, 0.8834, 0.1263], ["N", 0.4707, 0.1072, 0.5271], ["O", 0.1709, 0.2978, 0.1631], ["O", 0.0672, 0.0492, 0.9927], ["O", 0.6814, 0.3742, 0.6917], ["La", 0.0447, 0.7269, 0.1563], ["O", 0.7447, 0.8352, 0.2123], ["O", 0.1897, 0.5874, 0.1064], ["Y", 0.7471, 0.7459, 0.6176], ["Y", 0.3186, 0.597, 0.2464], ["O", 0.3836, 0.4205, 0.2307]]}, "structure_after_r2scan": {"lattice_angstrom": [[11.628, 0.148, 0.228], [0.148, 11.841, -0.262], [0.228, -0.262, 11.666]], "sites_fractional": [["O", 0.3215, 0.0895, 0.1671], ["O", 0.4346, 0.3104, 0.001], ["O", 0.059, 0.7346, 0.788], ["N", 0.3877, 0.3708, 0.5839], ["La", 0.278, 0.1994, 0.5602], ["Y", 0.4251, 0.7921, 0.4154], ["O", 0.5691, 0.8822, 0.6915], ["La", 0.3555, 0.9729, 0.7108], ["Y", 0.7837, 0.4623, 0.558], ["O", 0.9499, 0.5785, 0.9633], ["O", 0.0377, 0.9294, 0.2388], ["La", 0.1026, 0.4173, 0.0256], ["N", 0.6826, 0.7074, 0.8981], ["O", 0.132, 0.3157, 0.4811], ["O", 0.4213, 0.6761, 0.1023], ["La", 0.578, 0.472, 0.269], ["Y", 0.1255, 0.8671, 0.902], ["O", 0.3349, 0.6326, 0.5305], ["Y", 0.0431, 0.3784, 0.3113], ["Y", 0.7834, 0.2414, 0.3158], ["N", 0.9623, 0.133, 0.699], ["O", 0.1958, 0.7886, 0.0466], ["Y", 0.6562, 0.5274, 0.8193], ["N", 0.4895, 0.9139, 0.2812], ["Y", 0.8967, 0.998, 0.0753], ["Y", 0.2386, 0.4727, 0.4947], ["Y", 0.6446, 0.0209, 0.5735], ["O", 0.533, 0.1791, 0.2184], ["La", 0.8044, 0.2461, 0.7788], ["O", 0.0657, 0.7989, 0.5383], ["O", 0.2357, 0.0699, 0.3913], ["Y", 0.9791, 0.949, 0.6556], ["Y", 0.2995, 0.6353, 0.9477], ["La", 0.3844, 0.3794, 0.812], ["Y", 0.3631, 0.2742, 0.1619], ["Y", 0.817, 0.4769, 0.0757], ["Y", 0.6117, 0.7327, 0.0736], ["N", 0.5523, 0.6463, 0.3881], ["Y", 0.8752, 0.7229, 0.867], ["N", 0.5394, 0.9019, 0.0055], ["O", 0.9059, 0.3604, 0.6495], ["Y", 0.1569, 0.9069, 0.4133], ["Y", 0.6316, 0.9933, 0.1612], ["La", 0.1263, 0.1037, 0.2059], ["Y", 0.6724, 0.9598, 0.8605], ["O", 0.7256, 0.3945, 0.9281], ["O", 0.2128, 0.4797, 0.8611], ["O", 0.284, 0.1776, 0.7555], ["O", 0.1078, 0.5663, 0.5993], ["O", 0.8838, 0.3785, 0.418], ["O", 0.9756, 0.2011, 0.3109], ["N", 0.7457, 0.0705, 0.994], ["O", 0.9513, 0.8337, 0.9996], ["O", 0.8123, 0.6316, 0.4859], ["O", 0.6584, 0.107, 0.7425], ["Y", 0.0002, 0.6474, 0.4575], ["La", 0.0128, 0.4931, 0.7621], ["O", 0.2699, 0.7778, 0.3106], ["O", 0.7071, 0.6005, 0.174], ["Y", 0.8781, 0.9389, 0.3507], ["O", 0.7956, 0.0613, 0.2428], ["N", 0.3139, 0.7982, 0.8142], ["O", 0.6013, 0.635, 0.6624], ["O", 0.7424, 0.8711, 0.4774], ["Y", 0.5046, 0.7432, 0.8083], ["Y", 0.9597, 0.2134, 0.5205], ["O", 0.9901, 0.0125, 0.479], ["O", 0.8344, 0.5917, 0.7184], ["O", 0.9731, 0.4736, 0.1732], ["O", 0.6263, 0.4068, 0.4486], ["O", 0.7457, 0.174, 0.4993], ["O", 0.8262, 0.8699, 0.7436], ["O", 0.9294, 0.7451, 0.3191], ["N", 0.4598, 0.5573, 0.8474], ["O", 0.1436, 0.9688, 0.7462], ["O", 0.2969, 0.8765, 0.5493], ["La", 0.0961, 0.1583, 0.8372], ["Y", 0.2043, 0.7312, 0.6518], ["O", 0.9897, 0.3278, 0.8859], ["Y", 0.499, 0.5451, 0.5456], ["N", 0.7233, 0.3469, 0.1757], ["Y", 0.7285, 0.7166, 0.3325], ["O", 0.1363, 0.5457, 0.354], ["Y", 0.5684, 0.2744, 0.5601], ["La", 0.6346, 0.2471, 0.033], ["Y", 0.4242, 0.0769, 0.3393], ["La", 0.3616, 0.8848, 0.1165], ["N", 0.4753, 0.1047, 0.5298], ["O", 0.1708, 0.2979, 0.1694], ["O", 0.0658, 0.0487, 0.0027], ["O", 0.6551, 0.3808, 0.687], ["La", 0.0283, 0.7134, 0.1384], ["O", 0.7382, 0.8407, 0.1878], ["O", 0.1937, 0.5733, 0.098], ["Y", 0.7354, 0.7499, 0.6262], ["Y", 0.2979, 0.6014, 0.2391], ["O", 0.3741, 0.4343, 0.2785]]}, "run_times": ["r²SCAN and HSE06 on the channel's crystal in our DFT code (8 atoms): 26 s on 16 vCPUs (Intel Xeon).", "melt, quench and vibrations of the glass with PET-MAD, 6 runs (97 atoms): 1,737 to 1,925 s each on 4 vCPUs (AMD EPYC).", "r²SCAN relaxation of the glass in our DFT code, 6 runs (97 atoms): 160 to 676 s each on 16 vCPUs (AMD EPYC, Intel Xeon).", "levels of the glass in our DFT code, once with HSE06 and twice with dielectric-dependent PBE0, 6 runs (97 atoms): 251 to 641 s each on 16 vCPUs (AMD EPYC, Intel Xeon).", "melt and quench of the insulator on the channel with PET-MAD, 10 runs (211 atoms): 468 to 2,856 s each on 16 vCPUs (AMD EPYC, Intel Xeon).", "r²SCAN relaxation of the stack in our DFT code, 10 runs (211 atoms): 147 to 330 s each on 16 vCPUs (AMD EPYC, Intel Xeon)."]}